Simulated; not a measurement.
{"formula": "CuGa2AsTe2", "space_group": "I-4m2", "property": "point defect", "of": {"defect": "V on Cu's site"}, "method": {"name": "r²SCAN+rVV10 supercell at one k-point, searched from several starting structures in PBEsol, corrected for its size, and set against HSE06's band edges", "program": "VASP 6.6.1, with our DFT code for the band edges and the permittivity, and pydefect 0.10.1 for the correction", "known_error": "Twenty-nine levels of Ti to Cu, nearly all in tetrahedral semiconductors, were 0.2 eV from measured ones on average, but both in gaps of over 3.5 eV were 0.8 too high; formation energies were 0.5 eV off for Schottky and Frenkel pairs, nearly all in halides, and a like calculation of neutral oxygen vacancies was 0.8 eV off."}, "notes": ["Where V has a partly filled d or f shell, its levels are less sure, since r²SCAN misplaces such a shell.", "Only the nearest neighbours are listed, so longer bonds may be left out.", "The remaining notes are on the crystal's structure and ground state.", "The ground state's two gaps alone don't show whether spin–orbit coupling has inverted the bands.", "r²SCAN+rVV10 puts Cu's and Ag's filled d levels too high, so such a compound's gap is typically 0.6 to 1.1 eV too narrow, and can close.", "With spin–orbit coupling a gap in r²SCAN+rVV10 is usually too narrow, unless the bands are inverted, so it needn't be nearer the real one than the gap without."], "caution": "Some of these results are doubtful; see the notes after them.", "values": {"host_band_gap_eV": 0.94, "stable_charges": [1, 0], "further_charges_may_be_stable": true, "transition_levels": [{"charges": "+1/0", "above_valence_band_eV": null, "below_conduction_band_eV": null}], "formation_energy_with_fermi_level_at_valence_band_top_eV": {"+2": 1.1, "+1": 1.01, "0": null}, "formation_energy_with_fermi_level_in_mid_gap_eV": 1.48, "growth_for_these_energies": {"favours_the_defect": "most", "chemical_potentials_from_elements_at_0_K_eV": {"V": -0.86, "Cu": -0.02}, "in_equilibrium_with": ["the phases into which the crystal would decompose, in its place", "solid GaAs from the Materials Project", "solid CuGaTe₂ from the Materials Project", "solid VAs from the Materials Project", "solid GaTe from the Materials Project"]}, "unpaired_electrons": {"+1": 3}}, "structure": {"cell": {"a": 4.141, "c": 17.755}, "sites": [["Cu", "2a", 0, 0, 0], ["Ga", "4e", 0, 0, 0.3266], ["As", "2c", 0, 0.5, 0.25], ["Te", "4f", 0, 0.5, 0.582]], "relaxed_in": "r²SCAN+rVV10", "starting_structure": "a calculated one, made by putting other elements into a structure from the Materials Project or the Crystallography Open Database and relaxing it with the learned potential PET-OMat"}, "ground_state": {"method": "r²SCAN+rVV10", "program": "our DFT code", "energy_above_hull_meV_per_atom": 17, "magnetic_order": "none"}, "notes_on_the_results": {"notes": ["Charges from +4 to −4 were calculated, in a supercell of 54 atoms whose images lie 12.4 Å apart. There, at one mean-value k-point, away from Γ, VASP relaxed 52 defect structures with PBEsol, and then, with r²SCAN+rVV10, the best at each charge that the defect held. A relaxation stops, often at its first step in the second functional, once it is predicted to gain under 4 meV more in the first or 8 meV in the second, and that gain is counted. One that runs out of steps may have up to 50 meV left. The size correction (after Kumagai and Oba) uses a static permittivity of 12.3 to 12.5 by axis, from our DFT code's perturbation theory with r²SCAN. That functional gives this crystal a direct gap of only 0.42 eV, so the permittivity is a rough one, from a coarse k-mesh that avoids the points of high symmetry.", "Aligned by the mean electrostatic potential, HSE06's valence-band top lies 0.36 eV below r²SCAN+rVV10's, and its conduction-band bottom 0.19 eV above r²SCAN+rVV10's, whose gap is 0.40 eV with the supercell's settings. These values leave out spin–orbit coupling, which narrows the ground state's gap by 0.15 eV. Unless it is said below, a deep level stays put while those edges move, so its depth changes by that edge's shift.", "The level (+1/0) isn't given: a further electron may well be held like the one before it, but this method can't show how deeply. It isn't known whether the defect can turn negative.", "At a charge of +1, with three unpaired electrons and 88% of the atoms' spin on one V, it has 4 Te at 2.65 to 2.69 Å, where Cu had 4 Te at 2.53 Å.", "These energies put the crystal 17 meV per atom above its competing phases of other formulas, which is within the functional's error, so it is taken as level with them, which narrows the chemical potentials' range or fixes them.", "These further numbers aren't settled. By r²SCAN+rVV10's own states, at +2, +1, 0, −1, −2, −3 and −4, (+1/0) lies 0.03 eV inside the conduction band.", "These numbers aren't settled, and are only for information. With the Fermi level at the valence-band top, the formation energy came out at 1.95 eV or less at a charge of 0 and 10.19 eV at −4. A bound isn't a run's energy, but that of the next charge with a weakly bound carrier added.", "With the Fermi level at the valence-band top, the formation energy is 3.57 eV at a charge of −1, 5.43 eV at −2 and 7.37 eV at −3. By these runs those charges are never stable, and in a larger cell the defect may not keep them."]}, "run_times": {"this_property": ["Our DFT code, r²SCAN single point, 2 runs (6 atoms): 8 s (64 k-points) and 9 s (243 k-points) on 4 vCPUs (AMD EPYC).", "Our DFT code, r²SCAN single point with band energies, 3 runs (6 atoms): from 9 s (147 k-points, bands at 4 k-points) to 16 s (144 k-points, bands at 87 k-points) on 4 vCPUs (AMD EPYC), summing to 38 s.", "Our DFT code, HSE06 single point with band energies (6 atoms, 147 k-points, bands at 4 k-points): 87 s on 16 vCPUs (AMD EPYC).", "Our DFT code, HSE06 single point (6 atoms, 147 k-points): 37 s on 16 vCPUs (AMD EPYC).", "Our DFT code, r²SCAN DFPT permittivity and Born charges with their ground state (6 atoms, 64 k-points): 4.2 min on 4 vCPUs (AMD EPYC).", "Our DFT code, r²SCAN DFPT Γ-point phonons with their ground state (6 atoms, 64 k-points): 18 min on 4 vCPUs (AMD EPYC).", "pydefect, finite-size charge corrections, 55 runs: 2 to 4 s each on 4 vCPUs, summing to 2.0 min.", "Its runs, timed or not, include those on the perfect crystal, and any on an element, but not those behind its hull of competing phases."]}}